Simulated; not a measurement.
{"film": "amorphous In–Ga oxide (In:Ga = 3:1)", "defect": "an added water molecule", "series": "Water molecules in amorphous In–Ga oxide (In:Ga = 3:1), from site to site", "method": "Plane-wave PAW DFT in our DFT code, at the one k-point (¼, ¼, ¼) and at the film's own fixed lattice. r²SCAN found the structures, with the middle of a smooth cutoff at 330 eV in the searches and then at 540 eV. HSE06, DD-PBE0 and HISS are single points at those structures, at 510 eV. DD-PBE0 has 1/ε∞ = 0.255 of exact exchange, by the film's calculated ε∞, and HISS is a double range-separated hybrid. An even number of electrons was relaxed without spin, and then tested for a lower magnetic state in r²SCAN, but not in the hybrids. \"HSE06, relaxed\" is no single point, but has each structure converged again in HSE06. At each charge DFT relaxed starting structures about the site. Where a first round of those gave a form of the wanted sort, with an even number of electrons, a learned potential proposed more. The lowest form of that sort was taken, which needn't be the lowest in the cell. Where hops were searched, it then settled, step by step, into any lower minimum that it reaches with its charge kept, either over less than 0.2 eV or, if that minimum is no hop away, by a way no higher than its lowest hop. The film wasn't annealed about it. Only the neutral molecule was searched, whole or split into two hydroxyls. For those, each H in turn was also tried on every O within 6 Å of the chosen one, so they needn't be neighbours. The first starts lay within about 3.5 Å of the chosen O, and were followed wherever they relaxed to. No dispersion correction was added, which would lower a molecule's energy in the film. Its turning and rattling are treated as harmonic vibrations, which is crude in a wide void. A formation energy counts from the free molecule at rest. The edges are from a 2×2×2 mesh through Γ. Electrons that spread over more than a quarter of the atoms are the band's, and give no value. Atoms' charges and spins, lengths and harmonic wavenumbers are r²SCAN's, the last with all but the defect's own atoms held. A free energy adds the ideal gases, those atoms' modes and an O₂'s spin states, less the chosen O's three modes for each O of the film that those atoms include or replace, and no other change in the film's vibrations or edges. To see whether the glass itself had relaxed, each of r²SCAN's forms was undone and relaxed, which can miss a gain. A form one hop away wasn't, and may include one. It's the end of a hop that was recorded, and others may end lower. In, Ga and Zn count as bonded to O, F or N within 2.65, 2.35 and 2.5 Å, and to Cl within 0.35 more. Two anions are bonded within 2.1 Å, or 2.3 with Cl. A metal's count of O leaves out an added O₂. Its bond to O is broken or made if it passes that length by 0.15 Å on both sides. Coordinates are in Å from the middle of the defect's anions, or from the O that has most of a lone hole, as are a form's distances to the chosen site and to other forms. The film's change leaves out any atom that is added or taken out, with its bonds.", "film's_making": "The film is modelled by 8 cubic, periodic and stoichiometric cells of 180 atoms, with no surface and no hydrogen of their own. A learned potential cooled each from a melt, at 10 K/ps from 1,900 to 700 K, at no pressure. r²SCAN relaxed the cells to zero pressure, though a cube keeps a shear stress of about 1 GPa, and aged them: it put a vacancy (neutral, and +2) or a proton at each O, or a hydride beside each metal atom, relaxed, undid that and relaxed again, and kept any form that was over 0.04 eV lower with no O–O or metal–metal bond. A wider search can still find lower ones. A sputtered or ALD film isn't made so, and its structure may differ.", "known_errors": "At 30 sites of ten such defects in three compositions, r²SCAN's search was repeated with up to twice the starts and other random shakes. Of their 55 forms, 51 kept their energy within 0.05 eV. The other four differed by 0.3 to 0.5 eV (20 to 35% of r²SCAN's mean gap), two each way, so a search can miss a lower form. In cells four times as large, relaxed again in r²SCAN at the lower cutoff and with no new search, 55 formation energies moved by 0.13 eV, and 39 levels by 0.12 (root mean squares; both about 9% of that gap). Those of charged added O, of two holes and of two trapped electrons moved by up to 0.5. At the same structures, 16 r²SCAN levels differed in VASP by 0.04 eV, and 47 formation energies by 0.08 (root mean squares; 3 and 6% of that gap).", "lab_check": "No energy or level of this defect in an amorphous film was compared with a measurement, so those and their trends with composition are unchecked. In crystals, the enthalpies of making Zn(OH)₂, GaOOH and In(OH)₃ from their metals' oxides and water vapour were compared with measured ones, at 298 K and with r²SCAN's harmonic modes. HSE06's were 20% off (0.14 eV for each H₂O; a root mean square), within our bar of 0.2 eV, DD-PBE0's 19%, HISS's 18% and r²SCAN's 6%. HSE06's changes between metals were off by 97% of the measured changes (0.2 eV), which misses our bar of 50%, mostly as it binds GaOOH's water too weakly. The other hybrids' were about as far off, and r²SCAN's by 25%.", "cell": {"atoms": "In54 Ga18 O108", "side_Å": 13.36, "film's_density_g/cm³": 6.51}, "site": "cell 2, site 149, an O that was chosen beside its cell's widest void, though its defect then led to a lower form of the cell", "cell's_gap_eV": {"r²SCAN": 1.29, "HSE06": 2.26, "DD-PBE0": 2.99, "HISS": 3.17, "HSE06, relaxed": 2.37}, "charges": [{"charge": "0", "starting_structures": "176", "it_is": "two hydroxyls", "its_anions": [{"atom": "O", "its_metals_(and_how_many_O_each_has)": "Ga at 2.17 Å (5 O), In at 2.21 Å (6 O), In at 2.29 Å (6 O)", "Bader_charge_e": -1.28}, {"atom": "O", "its_metals_(and_how_many_O_each_has)": "In at 2.16 Å (6 O), In at 2.19 Å (6 O), In at 2.35 Å (6 O)", "Bader_charge_e": -1.29}], "hydrogen": [{"nearest_O_Å": 0.989, "next_O_Å": 1.74, "between_those_O_Å": 2.71, "nearest_O's_metals": "In at 2.16 Å (6 O), In at 2.19 Å (6 O), In at 2.35 Å (6 O)", "other_H_Å": 3.317, "Bader_charge_e": 0.63}, {"nearest_O_Å": 0.971, "next_O_Å": 2.28, "between_those_O_Å": 3.22, "nearest_O's_metals": "Ga at 2.17 Å (5 O), In at 2.21 Å (6 O), In at 2.29 Å (6 O)", "other_H_Å": 3.317, "Bader_charge_e": 0.6}], "from_the_chosen_site_Å": 3.34, "film's_change": {"furthest_move": "In by 1.58 Å", "move_over_0.5_Å": "3 In, 8 O and 1 Ga", "bonds_broken": "6 In–O and 1 Ga–O", "bonds_made": "8 In–O and 2 Ga–O"}, "atoms_within_3.5_Å_xyz": "O -0.66 0.71 1.23; O 0.66 -0.71 -1.23; In -0.95 -1.30 0.37; H 0.25 0.98 1.42; H 0.46 0.09 -1.77; O -1.81 0.30 -1.07; Ga -1.29 1.99 -0.40; O 0.84 -2.25 1.31; O 0.47 2.70 -0.27; O 2.72 -0.34 1.16; In 2.70 -1.26 -0.76; O 0.47 1.35 -2.98; O -1.17 -3.05 -0.82; O -2.50 -1.26 1.88; In -0.03 -2.38 -2.46", "its_own_atoms'_wavenumbers_cm⁻¹": [3647, 3230, 1085, 908, 806, 705, 451, 400, 393, 326, 312, 275], "formation_energy_eV": {"r²SCAN": -1.99, "HSE06": -1.44, "DD-PBE0": -1.47, "HISS": -1.42, "HSE06, relaxed": -1.47}, "to_add_for_a_free_energy_eV": {"against": "0.01 bar of H₂O"}, "lowest_form_of_the_other_sort": {"it_is": "a whole molecule", "its_anions": [{"atom": "O", "its_metals_(and_how_many_O_each_has)": "In at 2.33 Å (6 O)", "Bader_charge_e": -1.3}], "hydrogen": [{"nearest_O_Å": 0.991, "next_O_Å": 1.72, "between_those_O_Å": 2.59, "nearest_O's_metals": "In at 2.33 Å (6 O)", "other_H_Å": 1.623, "Bader_charge_e": 0.63}, {"nearest_O_Å": 0.991, "next_O_Å": 1.87, "between_those_O_Å": 2.79, "nearest_O's_metals": "In at 2.33 Å (6 O)", "other_H_Å": 1.623, "Bader_charge_e": 0.65}], "from_the_chosen_site_Å": 4.47, "film's_change": {"furthest_move": "O by 1.07 Å", "move_over_0.5_Å": "5 O and 1 Ga", "bonds_broken": "2 In–O and 2 Ga–O", "bonds_made": "2 In–O and 1 Ga–O"}, "its_own_atoms'_wavenumbers_cm⁻¹": [3259, 3215, 1575, 861, 772, 676, 313, 261, 212], "formation_energy_eV": {"r²SCAN": -0.61, "HSE06": -0.23, "DD-PBE0": -0.26, "HISS": -0.34, "HSE06, relaxed": -0.25}, "to_add_for_a_free_energy_eV": {"against": "0.01 bar of H₂O"}}}], "two_hydroxyls_over_the_whole_molecule_eV": {"r²SCAN": -1.38, "HSE06": -1.21, "DD-PBE0": -1.21, "HISS": -1.08, "HSE06, relaxed": -1.22}, "notes": ["Adding this defect and undoing it lowered the cell by 0.13 eV in r²SCAN, so the search began again from the lower cell, in which the chosen O may have moved, and all values are counted from that.", "At charge 0, a lower form of at least one sort was kept from the search before that. Its film's change may include the difference between the two cells."], "note_on_the_runs": "A run of rough relaxations has up to four, with the time of all and the steps of the longest.", "run_times": ["rough r²SCAN relaxations of a search, in our DFT code, 99 runs (180 to 183 atoms): 103 to 3,125 s each on 4 vCPUs (AMD EPYC, Intel Xeon).", "relaxations with a learned potential, and not DFT, 2 runs (183 atoms): 5 to 6 s each on one shared H100.", "r²SCAN relaxation and single point, in our DFT code, 4 runs (180 to 183 atoms): 180 to 575 s each on 8 vCPUs (AMD EPYC, Intel Xeon).", "single points in HSE06, DD-PBE0, HISS, with the search for lower states, in our DFT code, 3 runs (180 to 183 atoms): 43 to 47 s each on one H100.", "HSE06 relaxation and single point, in our DFT code, 3 runs (180 to 183 atoms): 23 to 26 s each on one H100.", "r²SCAN force constants by finite differences, in our DFT code, 3 runs (180 to 183 atoms): 1,145 to 2,065 s each on 8 vCPUs (AMD EPYC, Intel Xeon).", "the molecule H₂O in each method, with its modes, in our DFT code (3 atoms): 270 s on 8 vCPUs (AMD EPYC).", "rough r²SCAN relaxations of a search, in our DFT code (180 atoms): 44 s on 8 vCPUs (AMD EPYC).", "single points in r²SCAN, HSE06, DD-PBE0, HISS, with the search for lower states, in our DFT code (180 atoms): 143 s on one H100.", "single points in HSE06, with the search for lower states, in our DFT code (180 atoms): 44 s on one H100."]}